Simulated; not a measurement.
{"formula": "Ba5SnI4", "space_group": "I4/m", "property": "band gap", "method": {"name": "HSE06, without phonons or spin–orbit coupling, but for the values that name the coupling", "program": "dft", "known_error": "In our tests HSE06 closed several narrow gaps, of up to 0.3 eV, and an optical one of 0.75 eV. A zero can also be false where the real crystal has a lower symmetry."}, "notes": ["The calculation keeps the crystal's symmetry, so it could miss a gap that needs orbitals or charges to order, or atoms to pair."], "values": {"band_gap_eV": 0.0, "band_gap_with_spin_orbit_eV": 0.0}, "structure": {"cell": {"a": 11.117, "c": 6.997}, "sites": [["Ba", "2a", 0, 0, 0], ["Ba", "8h", 0.2153, 0.3998, 0], ["Sn", "2b", 0, 0, 0.5], ["I", "8h", 0.0946, 0.6933, 0]], "relaxed_in": "r²SCAN+rVV10", "starting_structure": "a calculated one from the Alexandria database"}, "ground_state": {"method": "r²SCAN+rVV10", "program": "dft", "energy_above_hull_meV_per_atom": 0, "band_gap_eV": 0.0, "band_gap_with_spin_orbit_eV": 0.0, "magnetic_order": "none"}, "notes_on_the_results": {"notes": ["When HSE06 is made self-consistent with spin–orbit coupling, there is still no gap."]}, "run_times": {"this_property": ["HSE06 single point with band energies (10 atoms, 45 k-points, bands at 8 k-points): 19 s on 16 vCPUs (AMD EPYC).", "r²SCAN+SOC single point with band energies (10 atoms, 81 k-points, with a search for the band edges over many further k-points): 70 s on 16 vCPUs (Intel Xeon).", "HSE06+SOC single point with band energies (10 atoms, 45 k-points, bands at 3 k-points): 5.4 min on 32 vCPUs (Intel Xeon).", "r²SCAN single point (10 atoms, 24 k-points): 18 s on 4 vCPUs (Intel Xeon).", "r²SCAN single point (10 atoms, 256 k-points): 16 s on 16 vCPUs (Intel Xeon).", "r²SCAN single point with band energies (10 atoms, 108 k-points, bands at 91 k-points): 10 s on 16 vCPUs (AMD EPYC).", "Together these used 3.4 vCPU-hours."]}}